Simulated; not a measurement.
{"formula": "MnPd5Sn", "space_group": "P4/mmm", "property": "Mössbauer parameters", "of": {"nucleus": "119Sn"}, "method": {"name": "r²SCAN", "program": "dft", "known_error": "In our tests its isomer shifts missed 27 measured ones by 0.12 mm/s on average, and its splittings were typically a quarter off, and too large for tin(II)."}, "notes": ["The parameters are for atoms at rest. Velocities are for the γ ray of 23.87 keV. The splitting has the sign of eQVzz, for the excited level's tabulated quadrupole moment Q of −132 mb (Stone, IAEA, INDC(NDS)-0833, 2021).", "The hyperfine field rests on the calculated magnetic order, leaves out its orbital and dipolar parts, and isn't given as a value. At Sb in Pd₂MnSb it was 15% too large (Phys. Rev. C 13, OSTI 7362589).", "The isomer shift is against CaSnO₃ or SnO₂, from the density at the nucleus by a straight line that is fitted to the measured shifts of 27 sites. How well it ranks similar crystals hasn't been tested.", "Spin–orbit coupling is left out, which can move the gradients at and beside Sn. In our tests it moved some heavy elements' by next to nothing, and Bi's in Bi₂Se₃ by over half.", "The gradients are those of the magnetic state, whose order, uneven filling of the orbitals or slight distortion can give a site a gradient or an asymmetry that the structure's symmetry forbids.", "The remaining notes are on the crystal's structure and ground state.", "r²SCAN can give a metal moments that are too large, or that the real one lacks, and can choose the wrong order."], "structure": {"cell": {"a": 3.959, "c": 7.437}, "sites": [["Mn", "1a", 0, 0, 0], ["Pd", "1c", 0.5, 0.5, 0], ["Pd", "4i", 0, 0.5, 0.2595], ["Sn", "1d", 0.5, 0.5, 0.5]], "relaxed_in": "r²SCAN", "starting_structure": "a calculated one from the Alexandria database"}, "values": {"sites": {"Sn": {"isomer_shift_mm_per_s": 1.69, "quadrupole_splitting_mm_per_s": 0.68, "Vzz_1e21_V_per_m2": -8.2, "asymmetry": 0, "Vzz_axis": "along c", "contact_hyperfine_field_T": null}}}, "ground_state": {"method": "r²SCAN", "program": "dft", "energy_above_hull_meV_per_atom": 78, "magnetic_order": "ferromagnetic"}, "notes_on_the_results": {"notes": ["At Sn the calculation gives a contact hyperfine field of −4.3 T, counted as positive along the crystal's net spin moment.", "By Löwdin's projections, Sn's valence shell holds 1.38 s and 2.59 p electrons, of which the p orbital along the axis of Vzz holds 0.93 electrons, and the two across it 0.83 each on average. These counts move charge from anions to cations, so they compare only between sites with like neighbours, and to about 0.03 electron. In our tests an imbalance of under 0.2 electron followed the gradient poorly. In a few test crystals an s electron was worth about +3.6 mm/s of shift, and a p electron −0.4."]}, "run_times": {"this_property": ["r²SCAN single point with electric field gradients, 2 runs (7 atoms, spin-polarised): 31 s (1,536 k-points) and 86 s (3,388 k-points) on 16 vCPUs (Intel Xeon).", "r²SCAN single point (7 atoms, 784 k-points, spin-polarised): 3.0 min on 4 vCPUs (Intel Xeon).", "Together these used 43 vCPU-minutes."]}}